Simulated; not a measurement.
{"formula": "BiFePaO6", "space_group": "Cmm2", "property": "band gap", "method": {"name": "HSE06, without phonons or spin–orbit coupling, but for the values that name the coupling", "program": "dft", "known_error": "In our tests on 44 magnetic insulators of 3d metals, HSE06 missed the measured gap, mostly an edge of absorption, by 0.7 eV on average, and was usually too wide."}, "notes": ["The least direct gap is taken within one spin.", "HSE06's band edges were sought on its k-mesh, at points where the ground state's bands lie at or near their edges, and where its own levels pointed to a narrower gap. So a place that symmetry doesn't fix is usually taken from those bands, and is only rough.", "HSE06 can hold up moments and open a false gap in a compound that is really a metal, as many with one d electron or a mixed valence are.", "That is with the moments along c, and is only an estimate, since a magnet's band edges may be other states in the two methods.", "Coordinates of k are in the reciprocal axes of the conventional cell.", "The remaining notes are on the crystal's structure and ground state.", "Few compounds of Pa have been made, so a missing competing phase is likelier than usual.", "r²SCAN+U can choose the wrong magnetic order, or give one to a crystal that really has none."], "caution": "The crystal's structure or ground state is in some doubt; see the notes after the results.", "values": {"band_gap_eV": 1.31, "gap_type": "indirect", "valence_top_at": "near k = (0.04, 0.55, 0)", "conduction_bottom_at": "Γ", "least_direct_gap_eV": 1.62, "least_direct_gap_at": "near k = (0, 0.57, 0.06)", "band_gap_with_spin_orbit_eV": 1.3, "sizes_of_the_largest_moments_within_atomic_spheres_μB": {"Fe": 4.05, "O": 0.13}}, "structure": {"cell": {"a": 6.923, "b": 7.1, "c": 10.073}, "sites": [["Bi", "2a", 0, 0, 0], ["Bi", "2b", 0, 0.5, 0.4988], ["Fe", "2a", 0, 0, 0.3356], ["Fe", "2b", 0, 0.5, 0.8352], ["Pa", "2a", 0, 0, 0.6679], ["Pa", "2b", 0, 0.5, 0.1647], ["O", "4d", 0.2898, 0, 0.3176], ["O", "4d", 0.3057, 0, 0.6931], ["O", "4d", 0.3069, 0, 0.9929], ["O", "4e", 0, 0.1766, 0.4916], ["O", "4e", 0, 0.1866, 0.1629], ["O", "4e", 0, 0.2021, 0.8438]], "relaxed_in": "r²SCAN+U (U = 2.5 eV on Fe)", "starting_structure": "a calculated one from the Alexandria database"}, "ground_state": {"method": "r²SCAN+U", "program": "dft", "energy_above_hull_meV_per_atom": 129, "band_gap_eV": 0.6, "band_gap_with_spin_orbit_eV": 0.59, "magnetic_order": "ferrimagnetic"}, "notes_on_the_results": {"notes": ["Both edges belong to the spin of the positive moments.", "The gap with spin–orbit coupling is HSE06's, less the 0.01 eV that the coupling takes from the gap in r²SCAN+U on this structure.", "The coupling changes the ground state's gap by at most a third, and on average narrows its direct gaps by under a third of the least one, so the bands are taken not to be inverted by it.", "The remaining notes are on the crystal's structure and ground state.", "The crystal's relaxation began in space group P4_2nm with 18 atoms in the primitive cell, and didn't keep that symmetry.", "Its opposed Fe moments are equal, as in an antiferromagnet, and it counts as ferrimagnetic only because no symmetry relates their sites.", "Against the structure on which the magnetic orders were first compared, the lowest one's relaxation strains the crystal by up to 1.3% and shifts atoms by up to 0.18 Å."]}, "run_times": {"this_property": ["HSE06 single point with band energies (18 atoms, 30 k-points, bands at 7 k-points, spin-polarised): 5.7 min on 16 vCPUs (Intel Xeon)."]}}